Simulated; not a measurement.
{"material": "amorphous Hf₈₂Mg₁₃La₅ oxide", "family": "amorphous high-κ oxides", "design": {"base": "Hf", "second": "La", "second_percent": 5, "third": "Mg", "third_percent": 13, "fourth": null, "fourth_percent": 0, "nitrogen": 0}, "nominal_atomic_percent": {"Hf": 28.82, "La": 1.76, "Mg": 4.57, "O": 64.85}, "method": "One cell of this glass, which learned potentials quenched from the melt and DFT then relaxed. One cell's values scatter about the glass's. Springs kept the hot anions from pairing. So fast a quench leaves more disorder than a real glass has, and the composition may really crystallise or unmix. VASP then calculated the cells in r²SCAN+rVV10 at one k-point, without spin. A cell counts as relaxed if no force is over 0.15 eV/Å. A learned potential proposes how the ions follow a strain or a field, and directions in which it slides are pinned. That can leave one cell's modulus a fifth too high. The moduli are Voigt's averages, an upper bound. Neighbours are counted within 1.32 times the cation's usual distance to its three nearest anions, and their means are over the cations. The mean bond length averages each kind of bond's median. The formation energy is from the elements' crystals and molecules, whose runs had their own cutoff and k-meshes, with no correction. The electrons' responses are plain r²SCAN's. The spectrum is of independent electrons on a finer mesh, with the empty bands raised by HSE06's shift. Tauc's line is fitted where α is 30,000 to 200,000 per cm, and no gap is given where it ends well below the cells' lowest transitions. The index is at 633 nm, from ε∞ in a finite field, with that spectrum's dispersion.", "check_against_measurements": {"summary": "Against measurements on dense films and bulk glasses of oxides and oxynitrides, this method's mean error, and its root-mean-square error in a change, were: density 1% low and 5% (45 cases); Young's modulus 18% low and 21% (29 cases); index 1% high and 3% (34 cases); dielectric constant κ 3% low and 37% (76 cases); Tauc gap 13% low and 23% (31 cases, and 1 with no value). Over amorphous materials of all sorts, they were 1% high and 2% for 50 bond lengths, and 1% high and 13% for 53 coordination numbers. No formation energy or thermal conductivity was compared.", "properties": {"density": {"bar": "met", "least_change_taken_as_resolved": "12%"}, "Young's modulus": {"bar": "missed, with an error in a change of 21% (23% among films), against a bar of 11% and 64% for predicting no change", "least_change_taken_as_resolved": "26%"}, "refractive index": {"bar": "missed, with an error in a change of 4.1% among films, against a bar of 3.5% and 19% for predicting no change", "least_change_taken_as_resolved": "7%"}, "dielectric constant κ": {"bar": "missed, with an error in a change of 37% (45% among films), against a bar of 15% and 90% for predicting no change", "least_change_taken_as_resolved": "57%"}, "Tauc gap": {"bar": "missed, with an error in a change of 23%, against a bar of 9% and 39% for predicting no change", "least_change_taken_as_resolved": "26%"}, "mean bond length": {"bar": "missed, with an error in a change of 2.7% among films, against a bar of 2% and 22% for predicting no change", "least_change_taken_as_resolved": "4%"}, "mean coordination number": {"bar": "missed, with an error in a change of 13% (15% among films), against a bar of 10% and 69% for predicting no change", "least_change_taken_as_resolved": "17%"}}}, "atoms_in_the_cell": {"Hf": 29, "La": 2, "Mg": 5, "O": 66}, "density_g_per_cm3": 8.698, "youngs_modulus_gpa": 152.351, "mean_coordination": 6.194, "mean_bond_length_angstrom": 2.119, "formation_energy_ev_per_atom": -3.652, "static_dielectric_constant": 17.896, "refractive_index": 2.05, "tauc_gap_ev": 5.534, "bulk_modulus_gpa": 124.057, "shear_modulus_gpa": 58.808, "electronic_dielectric_constant": 4.087, "hse06_gap_between_levels_at_gamma_ev": 5.35, "failures": [], "structure_from_the_learned_potential": {"cubic_cell_side_angstrom": 10.833, "positions_angstrom": {"Hf": [[4.561, 9.092, 3.087], [4.671, 1.5, 5.614], [4.61, 6.996, 8.66], [7.943, 8.436, 7.215], [4.873, 6.146, 0.898], [1.872, 10.397, 5.269], [3.481, 2.44, 0.368], [6.186, 5.896, 4.761], [8.045, 4.401, 6.791], [9.862, 4.9, 1.072], [7.674, 6.125, 9.872], [0.359, 7.929, 10.64], [7.445, 1.184, 7.422], [1.473, 2.01, 3.276], [5.072, 3.613, 8.23], [7.951, 7.98, 1.879], [3.734, 4.31, 3.315], [1.882, 10.444, 0.929], [2.988, 7.108, 5.217], [9.419, 7.261, 4.7], [1.004, 7.074, 2.774], [2.437, 4.266, 6.366], [2.889, 10.251, 8.6], [7.375, 2.492, 10.442], [7.266, 10.314, 4.48], [2.048, 5.119, 10.173], [10.791, 5.947, 7.42], [9.039, 10.534, 10.129], [10.785, 9.835, 7.653]], "La": [[5.588, 10.274, 0.132], [7.23, 2.538, 3.19]], "Mg": [[0.453, 2.154, 10.103], [10.065, 10.335, 2.668], [9.732, 4.199, 4.077], [10.669, 2.185, 6.229], [4.844, 9.272, 6.158]], "O": [[3.504, 5.103, 8.25], [8.916, 5.555, 8.302], [9.26, 6.855, 0.339], [5.01, 2.994, 4.305], [3.339, 0.546, 10.278], [2.368, 3.142, 9.768], [0.655, 3.878, 7.202], [2.657, 1.319, 4.793], [2.772, 6.317, 3.243], [1.405, 1.609, 1.067], [8.852, 2.528, 6.75], [6.612, 9.317, 2.763], [9.906, 8.805, 9.312], [9.286, 1.708, 10.348], [8.795, 10.45, 7.884], [6.636, 9.846, 6.64], [1.735, 6.18, 6.471], [6.067, 4.837, 6.846], [3.432, 4.59, 0.956], [4.443, 9.097, 9.067], [3.65, 2.846, 6.905], [6.498, 1.597, 1.168], [3.447, 6.725, 10.284], [0.208, 4.061, 10.586], [0.721, 0.48, 8.783], [10.292, 5.78, 3.037], [0.833, 6.524, 9.174], [2.061, 3.854, 4.396], [9.724, 8.361, 2.785], [0.923, 6.151, 0.876], [6.792, 6.772, 0.762], [7.706, 6.809, 3.525], [4.062, 5.333, 5.217], [9.975, 7.821, 6.904], [5.508, 1.624, 7.5], [2.944, 8.964, 4.359], [7.806, 9.459, 0.401], [7.637, 4.333, 4.756], [9.132, 3.54, 2.291], [5.172, 2.832, 10.131], [6.777, 7.609, 8.671], [7.558, 6.832, 6.059], [7.208, 3.196, 8.46], [8.099, 4.392, 0.011], [5.698, 5.484, 9.727], [9.756, 5.381, 5.72], [7.111, 0.612, 9.492], [8.641, 9.077, 5.213], [5.446, 5.316, 2.771], [10.704, 2.53, 4.306], [1.736, 9.194, 7.095], [3.301, 2.561, 2.394], [1.061, 10.828, 3.24], [0.684, 7.693, 4.643], [8.487, 0.457, 3.309], [3.559, 10.743, 6.671], [5.123, 7.681, 4.547], [0.123, 0.211, 6.03], [3.695, 10.47, 1.848], [4.625, 8.005, 1.437], [1.791, 9.217, 9.994], [10.523, 10.197, 0.685], [6.899, 1.312, 5.379], [1.423, 8.561, 1.563], [4.082, 7.622, 6.868], [5.135, 10.55, 4.499]]}}, "structure_relaxed_by_dft": {"cubic_cell_side_angstrom": 10.818, "positions_angstrom": {"Hf": [[4.55, 9.089, 3.08], [4.662, 1.501, 5.608], [4.611, 6.997, 8.648], [7.942, 8.421, 7.211], [4.859, 6.147, 0.899], [1.857, 10.384, 5.243], [3.486, 2.426, 0.382], [6.165, 5.903, 4.756], [8.008, 4.414, 6.786], [9.848, 4.892, 1.066], [7.653, 6.123, 9.874], [0.363, 7.906, 10.616], [7.437, 1.187, 7.406], [1.472, 2.008, 3.27], [5.049, 3.6, 8.228], [7.951, 7.963, 1.887], [3.719, 4.316, 3.319], [1.881, 10.424, 0.887], [2.954, 7.114, 5.224], [9.422, 7.248, 4.705], [1.0, 7.073, 2.759], [2.434, 4.271, 6.359], [2.886, 10.248, 8.57], [7.365, 2.489, 10.418], [7.25, 10.285, 4.474], [2.066, 5.101, 10.157], [10.765, 5.918, 7.426], [9.024, 10.516, 10.106], [10.784, 9.805, 7.639]], "La": [[5.578, 10.234, 0.126], [7.219, 2.524, 3.204]], "Mg": [[0.464, 2.157, 10.066], [10.052, 10.324, 2.653], [9.716, 4.199, 4.075], [10.642, 2.185, 6.22], [4.839, 9.251, 6.133]], "O": [[3.482, 5.094, 8.245], [8.89, 5.545, 8.304], [9.249, 6.849, 0.334], [5.002, 3.003, 4.307], [3.344, 0.539, 10.245], [2.388, 3.124, 9.75], [0.651, 3.873, 7.211], [2.662, 1.317, 4.78], [2.777, 6.323, 3.233], [1.419, 1.604, 1.058], [8.835, 2.537, 6.74], [6.604, 9.29, 2.759], [9.878, 8.788, 9.292], [9.285, 1.708, 10.305], [8.795, 10.447, 7.862], [6.626, 9.822, 6.628], [1.709, 6.171, 6.468], [6.033, 4.859, 6.864], [3.423, 4.579, 0.954], [4.434, 9.077, 9.062], [3.636, 2.84, 6.892], [6.482, 1.609, 1.168], [3.436, 6.722, 10.272], [0.227, 4.048, 10.581], [0.776, 0.466, 8.772], [10.276, 5.775, 3.035], [0.833, 6.505, 9.162], [2.043, 3.852, 4.387], [9.735, 8.345, 2.778], [0.916, 6.139, 0.879], [6.792, 6.735, 0.8], [7.701, 6.806, 3.54], [4.033, 5.334, 5.219], [9.968, 7.804, 6.896], [5.496, 1.624, 7.499], [2.943, 8.96, 4.343], [7.803, 9.434, 0.409], [7.612, 4.334, 4.752], [9.119, 3.531, 2.289], [5.175, 2.83, 10.127], [6.76, 7.599, 8.667], [7.556, 6.8, 6.073], [7.184, 3.189, 8.441], [8.1, 4.382, 10.817], [5.682, 5.477, 9.739], [9.735, 5.374, 5.714], [7.108, 0.608, 9.476], [8.619, 9.05, 5.216], [5.43, 5.326, 2.78], [10.687, 2.526, 4.302], [1.74, 9.168, 7.053], [3.296, 2.563, 2.403], [1.052, 10.81, 3.248], [0.707, 7.683, 4.644], [8.468, 0.442, 3.305], [3.559, 10.724, 6.65], [5.118, 7.691, 4.553], [0.117, 0.214, 6.034], [3.687, 10.468, 1.837], [4.648, 8.026, 1.404], [1.781, 9.19, 9.941], [10.516, 10.182, 0.672], [6.881, 1.305, 5.376], [1.436, 8.55, 1.537], [4.068, 7.613, 6.861], [5.127, 10.543, 4.48]]}}, "run_times": ["melt and quench on the learned potential PET-MAD-S 1.6 (with VASP's single points, to correct its pressure), 6 runs (100 to 102 atoms): 4,828 to 8,578 s each on 4 vCPUs (AMD EPYC).", "r²SCAN+rVV10 relaxation in VASP, 6 runs (100 to 102 atoms): 298 to 1,239 s each on 16 vCPUs (AMD EPYC, Intel Xeon).", "r²SCAN response to a field in VASP, 4 runs (100 to 102 atoms): 952 to 3,090 s each on 16 vCPUs (AMD EPYC, Intel Xeon).", "r²SCAN+rVV10 force constants in VASP, 4 runs (100 to 102 atoms): 606 to 1,863 s each on 16 vCPUs (AMD EPYC, Intel Xeon).", "r²SCAN+rVV10 elastic constants in VASP, 6 runs (100 to 102 atoms): 975 to 2,040 s each on 16 vCPUs (AMD EPYC, Intel Xeon).", "HSE06 levels in VASP, 4 runs (100 to 102 atoms): 390 to 455 s each on 16 vCPUs (AMD EPYC).", "r²SCAN optical spectrum in VASP, 4 runs (100 to 102 atoms): 601 to 1,026 s each on 16 vCPUs (AMD EPYC, Intel Xeon)."]}